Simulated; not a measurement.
{"formula": "CuFeAlS4", "space_group": "P4_122", "property": "band gap", "method": {"name": "HSE06, without phonons or spin–orbit coupling", "program": "dft", "known_error": "In our tests on 44 magnetic insulators of 3d metals, HSE06 missed the measured gap, mostly an edge of absorption, by 0.7 eV on average, and was usually too wide."}, "notes": ["HSE06 can open a false gap in a magnetic chalcogenide, pnictide or intermetallic compound of V, Cr, Fe, Co or Ni that is really a metal, or make a real gap far too wide: in one of our tests three times the measured one.", "The remaining notes are on the crystal's structure and ground state.", "r²SCAN can give a metal moments that are too large, or that the real one lacks, and can choose the wrong order."], "caution": "The crystal's structure or ground state is in some doubt; see the notes after the results.", "values": {"band_gap_eV": 0.19, "gap_type": "indirect", "valence_top_at": "Γ", "conduction_bottom_at": "A", "least_direct_gap_eV": 0.54, "least_direct_gap_at": "Γ"}, "structure": {"cell": {"a": 6.914, "c": 9.712}, "sites": [["Cu", "4c", 0.2462, 0.2462, 0.375], ["Fe", "4a", 0, 0.247, 0], ["Al", "4b", 0.5, 0.2496, 0], ["S", "8d", 0.015, 0.2431, 0.7614], ["S", "8d", 0.2431, 0.4804, 0.9968]], "relaxed_in": "r²SCAN", "starting_structure": "a calculated one from the Open Quantum Materials Database"}, "ground_state": {"method": "r²SCAN", "program": "dft", "energy_above_hull_meV_per_atom": 59, "band_gap_eV": 0.0, "magnetic_order": "antiferromagnetic"}, "notes_on_the_results": {"notes": ["The remaining notes are on the crystal's structure and ground state.", "In its magnetic order, a distortion strains the crystal by up to 0.4% and shifts atoms by up to 0.02 Å, which is averaged out in the structure that is given.", "The ground state's bands, in r²SCAN, touch or overlap only slightly, and that functional can close a real gap."]}, "run_times": {"this_property": ["HSE06 single point with band energies, 3 runs (28 atoms, 32 k-points, spin-polarised): from 2.6 min (bands at 4 k-points) to 3.0 min (bands at 3 k-points) on 32 vCPUs (AMD EPYC), summing to 8.5 min.", "PBEsol+U single point, 6 runs (28 atoms, 8 k-points, spin-polarised): 22 to 36 s each on 4 vCPUs (AMD EPYC), summing to 3.1 min.", "PBEsol+U search for the lowest filling of the orbitals (28 atoms, 8 k-points, spin-polarised, light settings): 2.3 min on 4 vCPUs (AMD EPYC).", "Together these used 4.9 vCPU-hours."]}}